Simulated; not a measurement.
{"formula": "Ni3Pt2", "space_group": "P2_1/m", "property": "plasma frequency and Fermi velocity", "method": {"name": "r²SCAN", "program": "The DFT code and BoltzTraP2 26.3.1", "known_error": "In our tests on 28 metals, its plasma frequencies missed the measured ones by 13% in the median and were mostly too high, most of all in the magnets Fe and FeSn, at 1.7 and 2.6 times the measured."}, "notes": ["BoltzTraP2 interpolated the bands from 3268 irreducible k-points. The sums over the Fermi surface are at 300 K, without spin–orbit coupling. The plasma frequency is Drude's, unscreened. All electrons are taken to have one mean free path λ, which isn't calculated. Correlations that make electrons heavier are left out.", "These are the figures of the magnetic order that is given, and can change much with that order.", "The remaining notes are on the crystal's structure and ground state.", "r²SCAN can give a metal moments that are too large, or that the real one lacks, and can choose the wrong order."], "caution": "The crystal's structure or ground state is in some doubt; see the notes after the results.", "values": {"plasma_frequency_eV": 5.46, "rms_fermi_velocity_1e5_m_per_s": 4.43, "resistivity_times_mean_free_path_1e-16_ohm_m2": 8.8, "lowest_plasma_frequency_eV": 4.68, "highest_plasma_frequency_eV": 6.56, "resistivity_times_mean_free_path_along_best_axis_1e-16_ohm_m2": 6.18, "resistivity_times_mean_free_path_along_worst_axis_1e-16_ohm_m2": 11.8, "spin_polarisation_of_current_percent": 30}, "structure": {"cell": {"a": 4.544, "b": 2.661, "c": 10.737, "beta": 97.63}, "sites": [["Ni", "2e", 0.0458, 0.25, 0.4105], ["Ni", "2e", 0.4468, 0.25, 0.5915], ["Ni", "2e", 0.6513, 0.25, 0.2153], ["Pt", "2e", 0.2514, 0.25, 0.9982], ["Pt", "2e", 0.8465, 0.25, 0.7797]], "relaxed_in": "r²SCAN", "starting_structure": "a calculated one from the Alexandria database"}, "ground_state": {"method": "r²SCAN", "program": "dft", "energy_above_hull_meV_per_atom": 94, "magnetic_order": "ferromagnetic", "kind_of_order_is_decided_in_this_method": false}, "notes_on_the_results": {"notes": ["The plasma frequency is 6.56 eV along b, 4.94 at 29° from [10−1] and 4.68 at 15° from [101], with a root mean square of 5.46.", "The resistivity times λ is 6.18 × 10⁻¹⁶ Ω m² along b, 10.6 at 27° from a and 11.8 at 10° from [101], with a harmonic mean of 8.80.", "The mean plasma frequency is 4.40 eV for the majority spin and 3.23 eV for the minority spin, which add in squares. In these sums the two spins have 0.18 and 0.57 states per eV and atom, with root-mean-square velocities of 7.37 and 3.00 × 10⁵ m/s. With one relaxation time, the current's spin polarisation is 30%, in favour of the majority spin.", "The remaining notes are on the crystal's structure and ground state.", "Another structure of this formula, one from Alexandria in space group P-1, lies 55 meV per atom below the crystal.", "The magnetic order is undecided, since the lowest states are too close to rank with confidence."]}, "run_times": {"this_property": ["r²SCAN single point with band energies, 18 runs (10 atoms, 720 k-points, spin-polarised): from 45 s (bands at 163 k-points) to 2.3 min (bands at 363 k-points) on 16 vCPUs (Intel Xeon), summing to 25 min.", "BoltzTraP2, band interpolation and Boltzmann transport, 3 runs (10 atoms, 30 bands): from 23 s (163 irreducible k-points) to 31 s (1,140 irreducible k-points) on 4 vCPUs (AMD EPYC), summing to 78 s.", "BoltzTraP2, band interpolation and Boltzmann transport (10 atoms, 30 bands, 3,268 irreducible k-points): 71 s on 32 vCPUs (AMD EPYC).", "Together these used 7.3 vCPU-hours."]}}